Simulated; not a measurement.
{"formula": "Sc2MgGa3", "space_group": "Fmmm", "property": "relaxed structure and formation energy", "method": {"name": "r²SCAN", "program": "dft", "known_error": "On alloys and other crystals with few anions or none in our tests, it missed measured formation enthalpies by 0.05 eV per atom and volumes by 1.5% on average. Its competing phases and elements may have used any of our builds. Put on one zero, their energies agreed within 0.13 meV per atom in nine of ten, but about one magnetic run in fifty ended in another state."}, "notes": ["A learned potential took the relaxation's first steps, and DFT finished it. No distortion of lower symmetry was looked for, except any that an order of spins or orbitals brings, so the crystal may be unstable against one.", "The hull is built from a list of measured and predicted phases of these elements, in the same method. Most of those were relaxed by a learned potential and then loosely by DFT, which in a few left the potential's cell as it was.", "In our tests the cohesive energies of 22 transition metals missed by 0.4 eV per atom on average, and a compound carries its elements' errors in proportion.", "The states at the Fermi level are averaged over about 0.1 eV.", "A label such as Sc1 counts that element's sites, in the structure's order.", "The formation energy is relative to hcp Sc (ferromagnetic in r²SCAN, unlike the real metal; the moments lower that metal by about 40 meV per Sc atom), hcp Mg and α-Ga.", "Our list of phases has no other structure of this formula, so none was compared."], "values": {"formation_energy_eV_per_atom": -0.51, "energy_above_hull_meV_per_atom": 52, "cohesive_energy_eV_per_atom": 3.56, "band_gap_eV": 0.0, "states_at_fermi_level_per_eV_per_atom": 0.46, "unenhanced_sommerfeld_coefficient_mJ_per_K2_per_mol_of_atoms": 1.08, "density_g_per_cm3": 4.85, "volume_Å3_per_atom": 18.46, "magnetic_order": "none", "dimensions_of_bonding": 3, "is_polar": false, "nearest_neighbours_Å": {"Ga–Ga": 2.52, "Mg–Ga": 2.59, "Sc–Ga": 2.98, "Sc–Mg": 3.03}, "neighbours": {"Sc1": "4 Mg at 3.03 Å, 8 Ga (4 at 3.04 and 4 at 3.05 Å) and 2 Sc at 3.24 Å", "Sc2": "10 Ga (2 at 2.98, 4 at 2.99 and 4 at 3.07 Å), 2 Mg at 3.05 Å and 2 Sc at 3.19 and 3.30 Å", "Mg": "5 Ga (1 at 2.59, 2 at 2.61 and 2 at 3.24 Å) and 6 Sc (4 at 3.03 and 2 at 3.05 Å)", "Ga1": "2 Ga at 2.53 Å, 3 Mg (1 at 2.59 and 2 at 3.24 Å) and 6 Sc (2 at 2.98 and 4 at 3.05 Å)", "Ga2": "4 Ga (1 at 2.52, 1 at 2.53 and 2 at 3.24 Å), 1 Mg at 2.61 Å and 6 Sc (2 at 2.99, 2 at 3.04 and 2 at 3.07 Å)"}, "lowest_mixture_of_other_formulas": [{"formula": "ScMgGa2", "space_group": "P4/mmm", "share_of_atoms": 0.4, "formation_energy_eV_per_atom": -0.492, "structure_is_from": "Alexandria"}, {"formula": "Sc2MgGa2", "space_group": "P4/mbm", "share_of_atoms": 0.333, "formation_energy_eV_per_atom": -0.57, "structure_is_from": "the Materials Project"}, {"formula": "Sc3Ga5", "space_group": "Pnma", "share_of_atoms": 0.267, "formation_energy_eV_per_atom": -0.655, "structure_is_from": "the Materials Project"}], "energy_above_that_mixture_meV_per_atom": 52}, "structure": {"cell": {"a": 6.484, "b": 8.9, "c": 15.354}, "sites": [["Sc", "8f", 0.25, 0.25, 0.25], ["Sc", "8g", 0.2459, 0, 0], ["Mg", "8i", 0, 0, 0.3328], ["Ga", "8i", 0, 0, 0.164], ["Ga", "16m", 0, 0.2461, 0.0822]], "relaxed_in": "r²SCAN", "before_relaxation": {"source": "a calculated one from the Alexandria database", "space_group": "Fmmm", "cell": {"a": 6.453, "b": 8.998, "c": 15.509}, "sites": [["Sc", "8f", 0.25, 0.25, 0.25], ["Sc", "8g", 0.2455, 0, 0], ["Mg", "8i", 0, 0, 0.3328], ["Ga", "8i", 0, 0, 0.1644], ["Ga", "16m", 0, 0.2467, 0.0825]]}}, "notes_on_the_results": {"notes": ["No lower state came from starting with parallel or opposed spins."]}, "run_times": {"relaxation_and_ground_state": ["The learned potential PET-MAD, first guess at the structure, which DFT may not use (12 atoms): 10 s on 4 vCPUs (AMD EPYC).", "r²SCAN single point, 4 runs (12 atoms): from 10 s (192 k-points, light settings) to 27 s (384 k-points) on 4 vCPUs (AMD EPYC), summing to 64 s.", "r²SCAN single point, 8 runs (spin-polarised, light settings): from 8 s to 20 s (both of those: 12 atoms, 189 k-points) on 16 vCPUs (AMD EPYC), summing to 93 s.", "r²SCAN relaxation, 2 runs (12 atoms): 10 s (189 k-points, 5 steps) and 17 s (384 k-points, 4 steps) on 16 vCPUs (AMD EPYC).", "r²SCAN single point with band energies (12 atoms, 245 k-points, bands at 183 k-points): 10 s on 16 vCPUs (AMD EPYC).", "Together these used 40 vCPU-minutes."]}}